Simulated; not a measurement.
{"formula": "Sc6SbSe2S3", "space_group": "C2/m", "property": "optical response and colour of a metal", "method": {"name": "r²SCAN", "program": "dft", "known_error": "In our tests on 21 metals, its reflectance near 633 nm missed the measured one by 4 percentage points in the median, but by 19 to 28 in copper, TiN and AuAl₂, and in an earlier test by 38 in VN."}, "notes": ["The spectrum is that of independent particles, without local fields or spin–orbit coupling. The free electrons' damping isn't calculated, but taken as 0.1 eV. The transitions between bands are smeared by 0.1 eV, and their lifetimes, which would smooth peaks and dips, are left out.", "A reflectance is a flat surface's at normal incidence, and the colour is that of its mirror reflection in daylight. They and ε are means over polarisations. The film is free-standing and has that mean ε, and the sunlight is AM1.5G. The sphere is far smaller than the wavelength, and a value for a range is a mean over photon energy.", "The lowest plasmon is taken as the first energy at which ε₁ rises through zero with an ε₂ under 2, or under 5 if that zero is sharp. The strongest peak of energy loss can lie far higher. Over 8 eV ε₁ often grazes zero, so the plasmon can be many eV wide, and another zero could have counted. Its energy hasn't been tested against measurement."], "structure": {"cell": {"a": 16.747, "b": 3.796, "c": 7.705, "beta": 104.24}, "sites": [["Sc", "4i", 0.161, 0, 0.5963], ["Sc", "4i", 0.1752, 0, 0.0664], ["Sc", "4i", 0.4939, 0, 0.2715], ["Sb", "2a", 0, 0, 0], ["Se", "4i", 0.3317, 0, 0.6656], ["S", "2c", 0, 0, 0.5], ["S", "4i", 0.3335, 0, 0.1706]], "relaxed_in": "r²SCAN", "starting_structure": "a calculated one from the Alexandria database"}, "values": {"unscreened_plasma_energy_of_free_electrons_eV": 3.27, "least_unscreened_plasma_energy_over_polarisations_eV": 2.49, "polarisation_of_plasmon_and_onset": "in the direction in which the crystal conducts best", "lowest_plasmon_eV": 18.53, "interband_onset_eV": null, "reflectance_percent": {"450 nm": 27, "550 nm": 33, "633 nm": 43, "650 nm": 44}, "permittivity_at_633_nm": {"ε1": -1.8, "ε2": 8.1}, "interband_ε2": {"0.5 eV": 57, "0.75 eV": 19, "1 eV": 9.1, "1.25 eV": 16, "1.5 eV": 16, "2 eV": 7.6, "3 eV": 5.5, "5 eV": 6.3}, "plasmonic_quality_−ε1/ε2_at_633_nm": 0.22, "colour_CIELAB": {"L*": 65, "a*": 5, "b*": 10, "C*": 12}, "sunlight_absorbed_by_an_opaque_piece_percent": 50, "daylight_through_a_10_nm_film_percent": 52, "width_of_hyperbolic_range_eV": 0.48, "absorption_of_a_small_sphere_in_water_um2_per_um3": {"400 to 700 nm": 25, "700 to 1350 nm": 10}, "mean_interband_ε2_from_800_to_2500_nm": 20}, "ground_state": {"method": "r²SCAN", "program": "dft", "energy_above_hull_meV_per_atom": 62, "magnetic_order": "none"}, "notes_on_the_results": {"notes": ["The free electrons' plasma energy is 3.27 eV (3.7 at 49° from a, 3.5 along b and 2.5 at 34° from c). The plasmon is given for light polarised in the direction in which the crystal conducts best. That polarisation's ε₁ first rises through zero at 2.19 eV, but with an ε₂ of 5.3 that is too damped to count as a plasmon. The lowest zero that is sharp, or has little loss, is the plasmon at 18.53 eV.", "Up to 8 eV, the mean ε₂ of the transitions between bands has local peaks of 20 at 1.4 eV and 7.6 at 5.4 eV. For light polarised in the direction in which the crystal conducts best, the ε₂ of the transitions between bands is already over 1 at 0.3 eV, the lowest energy that is looked at, so no onset is given. A clear window, in which it stays under 1 just above the plasmon, is looked for only where the plasmon lies under 5 eV.", "At 633 nm, by axis, ε is −3.0 + 13i at 31° from c, −1.4 + 6.1i at 45° from a and −0.91 + 5.6i along b. Depending on the polarisation, the reflectance runs from 37 to 52%, a contrast of 15 points.", "The absorption of a small sphere of it in water has no strong, clear peak between 0.5 and 5 eV. The sphere's plasmon needs ε₁ near −3.5 and a small ε₂.", "From 0.75 eV to 1.23 eV the crystal is hyperbolic: ε₁ is negative for one polarisation and positive for another, and in both larger in size than ε₂. The loss matters least at 0.92 eV, where ε is −30 + 14i at 48° from a and 17 + 7.0i at 33° from c. Its lower end is set by the positive ε₁, and just beyond it ε is 7.0 + 7.2i at 34° from c. Its upper end is set by the positive ε₁, and just beyond it ε is 27 + 28i at 36° from c."]}, "run_times": {"this_property": ["r²SCAN single point with independent-particle optics (12 atoms, 288 k-points, 144-point k-mesh for the optics, 166 bands, k·p interpolation between the k-points): 54 s on 16 vCPUs (AMD EPYC)."]}}